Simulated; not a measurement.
{"formula": "Ti2Ni2Cu", "space_group": "P4/mbm", "property": "Bader charges", "method": {"name": "r²SCAN, with Bader's analysis of the density", "program": "our DFT code", "known_error": "In our tests on over 100 crystals, our DFT code's and VASP's mean charges of an element differed by 0.01 e in the median, and by about 0.3 e at most, in perchlorates, where our DFT code's match a calculation with all the electrons."}, "notes": ["A Bader charge is not an oxidation state: in a salt it's usually smaller, and in an alloy it also counts how the atoms share the space.", "Our own script averages the atoms' charges, and gives any maximum of the density on a bond between two like atoms of a non-metal or metalloid to those atoms.", "Electrons between the atoms, as in an electride, count as an atom's unless the density has a maximum there."], "values": {"mean_charges_e": {"Ti": 1.41, "Ni": -1.17, "Cu": -0.47}, "mean_basin_volumes_Å3": {"Ti": 9.8, "Ni": 15.5, "Cu": 15.6}}, "structure": {"cell": {"a": 6.677, "c": 2.975}, "sites": [["Ti", "4g", 0.1717, 0.6717, 0], ["Ni", "4h", 0.3706, 0.8706, 0.5], ["Cu", "2b", 0, 0, 0.5]], "relaxed_in": "r²SCAN", "starting_structure": "a calculated one from the Alexandria database"}, "ground_state": {"method": "r²SCAN", "program": "our DFT code", "energy_above_hull_meV_per_atom": 61, "magnetic_order": "none"}, "repeats": [{"of": "Bader's analysis", "report": ["The program critic2 divided VASP's r²SCAN density of our DFT code's structure among the atoms by Bader's method.", "Bader charges, in e, as each element's mean: Ti +1.38, Ni −1.14 and Cu −0.47."]}], "run_times": {"this_property": ["Our DFT code, r²SCAN single point with Bader charges (10 atoms, 648 k-points): 46 s on 4 vCPUs (Intel Xeon)."]}}